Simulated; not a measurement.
{"formula": "HoPtBi", "space_group": "F-43m", "property": "Seebeck coefficient against doping and temperature", "of": {"carriers": "holes"}, "method": {"name": "Boltzmann equation at a constant relaxation time, on HSE06's bands without spin–orbit coupling, as our own script fitted them to its levels and r²SCAN's", "program": "Our DFT code and BoltzTraP2 26.3.1", "known_error": "In our tests on five undoped semimetals at 300 K, it had the wrong sign in two, and missed the measured coefficients by 8 to 79 μV/K, while it gave another, Fe₂VAl, a false gap of about 1 eV. In later tests with our DFT code on ScAs and WSi₂, whose bands overlap by over 1 eV, it had the right signs, and missed their small coefficients by up to 7 μV/K. Our only test on a doped crystal whose bands overlap by over 0.1 eV in r²SCAN was Cu₃SbSe₄, which is really a semiconductor, and there it missed measured coefficients by up to 370 μV/K. Those tests were with spin–orbit coupling."}, "notes": ["BoltzTraP2 interpolated the bands from 121 k-points that symmetry leaves distinct, and misses further points near the edges by about 3 meV.", "Each mass is that of one parabolic band with as many holes and the same conductivity or Seebeck coefficient. Those are of the holes alone, and count the undoped crystal's own among them.", "While one sign of carrier conducts, the coefficient depends on how the relaxation time changes with energy, and not on its length. The second set of values has scattering in proportion to the density of states, which in doped crystals missed measurements by more, nearly always falling short, and sometimes had the wrong sign.", "The highest power factor is sought among the dopings of 10¹⁷ to 10²¹ per cm³ that give the coefficient the carriers' own sign, and leave the Fermi level within 0.5 eV of the gap.", "Doping only moves the Fermi level in the static crystal's bands, which is crude at 10²¹ per cm³. Phonon drag and polarons are left out, and whether the crystal can be so doped or so heated isn't calculated.", "The remaining notes are on the crystal's structure and ground state.", "Ho is calculated as trivalent, with its 4f electrons held in the core, so their moment and levels are left out. Its PAW file is pslibrary's, regenerated with an added f projector that was set by agreement with VASP.", "The ground state's values with spin–orbit coupling are our DFT code's without it, plus the changes that VASP finds in r²SCAN, since our DFT code can't add it with our PAW files that hold 4f electrons in the core."], "caution": "Some of these results are doubtful; see the notes after them.", "structure": {"cell": {"a": 6.668}, "sites": [["Ho", "4a", 0, 0, 0], ["Pt", "4c", 0.25, 0.25, 0.25], ["Bi", "4b", 0.5, 0.5, 0.5]], "relaxed_in": "r²SCAN", "starting_structure": "a calculated one from the Materials Project"}, "values": {"net_doping_per_cm3": [1e+18, 1e+19, 1e+20, 1e+21], "seebeck_coefficient_microvolt_per_K": {"300 K": [66, 163, 79, 22], "600 K": [53, 108, 135, 42], "900 K": [47, 75, 156, 62]}, "seebeck_coefficient_with_scattering_by_density_of_states_microvolt_per_K": {"300 K": [-56, 4, 46, 8], "600 K": [-38, -22, 66, 14], "900 K": [-25, -17, 53, 20]}, "conductivity_over_relaxation_time_1e18_per_ohm_m_s": {"300 K": [1.1, 1.7, 12, 84], "600 K": [3.0, 3.4, 12, 83], "900 K": [5.8, 6.0, 12, 82]}, "undoped_seebeck_coefficient_microvolt_per_K": {"300 K": 43, "600 K": 46, "900 K": 43}, "undoped_seebeck_coefficient_with_scattering_by_density_of_states_microvolt_per_K": {"300 K": -60, "600 K": -40, "900 K": -26}, "undoped_conductivity_over_relaxation_time_1e18_per_ohm_m_s": {"300 K": 1.1, "600 K": 3.0, "900 K": 5.7}, "undoped_carriers_of_each_sign_per_cm3": {"300 K": 3.4e+18, "600 K": 1.2e+19, "900 K": 2.5e+19}, "fermi_level_below_the_valence_band_top_eV": {"300 K": [-0.03, 0.01, 0.12, 0.49], "600 K": [-0.05, -0.03, 0.1, 0.48], "900 K": [-0.07, -0.05, 0.07, 0.47]}, "conductivity_mass_in_electron_masses": {"300 K": [0.2, 0.21, 0.23, 0.33], "600 K": [0.22, 0.22, 0.24, 0.34], "900 K": [0.24, 0.24, 0.25, 0.34]}, "seebeck_mass_in_electron_masses": {"300 K": [0.58, 0.58, 0.59, 0.73], "600 K": [0.59, 0.59, 0.6, 0.71], "900 K": [0.61, 0.61, 0.62, 0.71]}, "highest_power_factor_over_relaxation_time_1e10_W_per_m_K2_s": {"300 K": 8.5, "600 K": 22, "900 K": 39}, "doping_at_that_power_factor_per_cm3": {"300 K": 5e+19, "600 K": 1e+20, "900 K": 3e+20}, "seebeck_coefficient_at_that_power_factor_microvolt_per_K": {"300 K": 118, "600 K": 119, "900 K": 117}, "gap_of_these_bands_eV": 0.0}, "ground_state": {"method": "r²SCAN", "program": "our DFT code", "energy_above_hull_meV_per_atom": 0, "magnetic_order_without_4f_moments": "none"}, "notes_on_the_results": {"notes": ["The bands are r²SCAN's, corrected by a fit to HSE06's own levels at 58 k-points. Near the edges the fit misses a point that is left out of it by about 2 meV, on average.", "The bands have next to no gap or overlap, against next to no gap or overlap in r²SCAN. A narrow gap or an overlap can change much with the method, and these results with it. The 4f electrons of Ho are held in the core. That leaves out their moments, which would scatter the carriers, and their levels, which may lie in the gap and trap them.", "Within 0.3 eV of their top, the valence bands have maxima at Γ (one valley, shared by 2 bands).", "These bands leave out spin–orbit coupling, which our DFT code can't give with the PAW files that we made to hold 4f in the core. It would change the coefficient wherever it splits or moves a band's edge, and may well split the holes', which several bands share. In VASP's r²SCAN, the bands have an overlap of 0.11 eV with it, and a gap or overlap of under 0.05 eV without.", "If the real crystal has a gap, even HSE06 may leave it too narrow or closed, since the structure was relaxed without one, which can move the bonds that set it.", "The undoped crystal's own electrons and holes change the coefficient by 10 μV/K or more up to 10¹⁹ per cm³ at 300 K, up to 10¹⁹ at 600 K and up to 10²⁰ at 900 K, and the second set's often at heavier doping and lower temperature too. Those values hang on the gap, and on giving electrons and holes the same relaxation time.", "The undoped values hang on the gap, and the coefficient above all on the assumption that electrons and holes have the same relaxation time. At 300, 600 and 900 K the two sets disagree even in its sign, so the bands alone don't settle it.", "The remaining notes are on the crystal's structure and ground state.", "The ground state's bands, in r²SCAN, touch or overlap only slightly, and that functional can close a real gap."]}, "run_times": {"this_property": ["Our DFT code, r²SCAN single point with band energies, 6 runs (3 atoms, 9×9×9 k-mesh): from 8 s (bands at 4 k-points) to 14 s (bands at 55 k-points) on 4 vCPUs (Intel Xeon), summing to 64 s.", "Gaussian-process model of a hybrid's correction to the bands, 3 runs: 1 s each on 4 vCPUs (AMD EPYC), summing to 3 s.", "Our DFT code, HSE06 single point with band energies, 2 runs (3 atoms, 5×5×5 k-mesh, light settings): 36 s (bands at 20 k-points) and 86 s (bands at 28 k-points) on 16 vCPUs.", "BoltzTraP2, band interpolation and Boltzmann transport (3 atoms, 4 bands, 121 irreducible k-points): 13 s on 4 vCPUs (AMD EPYC).", "BoltzTraP2, band interpolation and search for valleys (3 atoms, 4 bands, 121 irreducible k-points): 14 s on 4 vCPUs (AMD EPYC).", "Together these used 39 vCPU-minutes."]}}